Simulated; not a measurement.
{"formula": "Ba2InGa3", "space_group": "Fmmm", "property": "relaxed structure and formation energy", "method": {"name": "r²SCAN", "program": "dft", "known_error": "On alloys and other crystals with few anions or none in our tests, it missed measured formation enthalpies by 0.05 eV per atom and volumes by 1.5% on average. Its competing phases and elements may have used any of our builds. Put on one zero, their energies agreed within 0.13 meV per atom in nine of ten, but about one magnetic run in fifty ended in another state."}, "notes": ["A learned potential took the relaxation's first steps, and DFT finished it. No distortion of lower symmetry was looked for, except any that an order of spins or orbitals brings, so the crystal may be unstable against one.", "The hull is built from a list of measured and predicted phases of these elements, in the same method. Most of those were relaxed by a learned potential and then loosely by DFT, which in a few left the potential's cell as it was.", "The states at the Fermi level are averaged over about 0.1 eV.", "A label such as Ba1 counts that element's sites, in the structure's order.", "The formation energy is relative to bcc Ba, tetragonal In and α-Ga.", "Our list of phases has no other structure of this formula, so none was compared."], "values": {"formation_energy_eV_per_atom": -0.571, "energy_above_hull_meV_per_atom": 25, "cohesive_energy_eV_per_atom": 3.07, "band_gap_eV": 0.0, "states_at_fermi_level_per_eV_per_atom": 0.53, "unenhanced_sommerfeld_coefficient_mJ_per_K2_per_mol_of_atoms": 1.25, "density_g_per_cm3": 5.38, "volume_Å3_per_atom": 30.78, "magnetic_order": "none", "dimensions_of_bonding": 3, "is_polar": false, "nearest_neighbours_Å": {"Ga–Ga": 2.53, "In–Ga": 2.71, "Ba–Ga": 3.62, "Ba–In": 3.68}, "neighbours": {"Ba1": "4 In at 3.69 Å, 8 Ga at 3.72 Å and 6 Ba (4 at 4.53 and 2 at 4.54 Å)", "Ba2": "10 Ga (6 at 3.62 and 4 at 3.72 Å), 2 In at 3.68 Å and 6 Ba (4 at 4.53 and 2 at 4.54 Å)", "In": "3 Ga at 2.71 Å and 6 Ba (2 at 3.68 and 4 at 3.69 Å)", "Ga1": "2 Ga at 2.53 Å, 1 In at 2.71 Å and 6 Ba (2 at 3.62 and 4 at 3.72 Å)", "Ga2": "2 Ga at 2.53 Å, 1 In at 2.71 Å and 6 Ba (2 at 3.62 and 4 at 3.72 Å)"}, "lowest_mixture_of_other_formulas": [{"formula": "BaGa2", "space_group": "P6/mmm", "share_of_atoms": 0.75, "formation_energy_eV_per_atom": -0.577, "structure_is_from": "the Materials Project"}, {"formula": "BaIn2", "space_group": "Imma", "share_of_atoms": 0.25, "formation_energy_eV_per_atom": -0.655, "structure_is_from": "the Materials Project"}], "energy_above_that_mixture_meV_per_atom": 25}, "structure": {"cell": {"a": 9.078, "b": 10.37, "c": 15.694}, "sites": [["Ba", "8f", 0.25, 0.25, 0.25], ["Ba", "8h", 0, 0.2499, 0], ["In", "8i", 0, 0, 0.1666], ["Ga", "8i", 0, 0, 0.3394], ["Ga", "16n", 0.2412, 0, 0.4195]], "relaxed_in": "r²SCAN", "before_relaxation": {"source": "a calculated one from the Alexandria database", "space_group": "Fmmm", "cell": {"a": 9.165, "b": 10.378, "c": 15.873}, "sites": [["Ba", "8f", 0.25, 0.25, 0.25], ["Ba", "8h", 0, 0.2499, 0], ["In", "8i", 0, 0, 0.1667], ["Ga", "8i", 0, 0, 0.339], ["Ga", "16n", 0.2415, 0, 0.4196]]}}, "notes_on_the_results": {"notes": ["No lower state came from starting with parallel or opposed spins."]}, "run_times": {"relaxation_and_ground_state": ["The learned potential PET-MAD, first guess at the structure, which DFT may not use (12 atoms): 12 s on 4 vCPUs (AMD EPYC).", "r²SCAN single point, 6 runs (12 atoms): from 9 s (96 k-points, light settings) to 39 s (32 k-points, spin-polarised) on 4 vCPUs, summing to 2.3 min.", "r²SCAN single point, 5 runs: from 7 s (12 atoms, 96 k-points, spin-polarised, light settings) to 13 s (24 atoms, 48 k-points, spin-polarised, light settings) on 16 vCPUs (AMD EPYC), summing to 49 s.", "r²SCAN relaxation, 2 runs (12 atoms): 8 s (128 k-points, 5 steps) and 13 s (245 k-points, 4 steps) on 16 vCPUs (AMD EPYC).", "r²SCAN single point with band energies (12 atoms, 147 k-points, bands at 110 k-points): 8 s on 16 vCPUs (AMD EPYC).", "Together these used 31 vCPU-minutes."]}}